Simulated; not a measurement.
{"formula": "ZnInAsTe", "space_group": "R3m", "property": "orbital make-up of the electronic states", "method": {"name": "r²SCAN+rVV10, with Löwdin's projections of the states", "program": "our DFT code", "known_error": "In our tests on 61 crystals, our DFT code and VASP agreed within 0.05 eV on a centre and 1 point on a share nine times in ten, but another choice of orbitals often changes a share by 10 to 60% of itself, and typically moves a centre by 0.1 eV, or by 0.3 for an early metal's d and 0.7 for a metal's p."}, "notes": ["Our DFT code projects the states on free atoms' orbitals, made orthogonal by Löwdin's method, and our own script averages over energy, so counts and shares are approximate.", "A shell's centre is the mean energy of the middle 80% of its filled states, over all its element's atoms, and its marks are the means around their 10% and 90% points. Its count includes its share of the bonds, so a formally empty shell has one too.", "In our tests against measurement (in arXiv:1505.05245 and arXiv:2007.11150), r²SCAN put the d states of Zn and Cd 1.6 to 3.2 eV too high.", "Energies are from the valence-band top, and states are counted down to −17 eV. A shell may have gaps between its marks, so its centre is a mean and needn't be a level. Weight in a distant band can pull a mark far out, and the centre too.", "The shares of the highest filled and the lowest empty state are means over any states that are degenerate with them. Those within 0.3 eV can differ, since a flatter band nearby can outweigh that state.", "The rest of the states lies in shells that aren't named, such as most elements' outer s, or in no orbital, as between the atoms. Most metals' empty p shells aren't projected on, so their neighbours' counts and shares take in part of that weight.", "These states are calculated without spin–orbit coupling, which would split In 5p and Te 5p.", "The remaining notes are on the crystal's structure and ground state.", "Without spin–orbit coupling, a narrow gap in r²SCAN+rVV10 of a compound of Sb, Te, Hg or Tl can be too wide as well as too narrow.", "With spin–orbit coupling a gap in r²SCAN+rVV10 is usually too narrow, so it needn't be nearer the real one than the gap without."], "caution": "Some of these results are doubtful; see the notes after them.", "structure": {"cell": {"a": 4.302, "c": 21.1}, "sites": [["Zn", "3a", 0, 0, 0], ["In", "3a", 0, 0, 0.4875], ["As", "3a", 0, 0, 0.1148], ["Te", "3a", 0, 0, 0.6226]], "relaxed_in": "r²SCAN+rVV10", "starting_structure": "a calculated one, made by putting other elements into a structure from the Materials Project or the Crystallography Open Database and relaxing it with the learned potential PET-OMat"}, "values": {"filled_shells": {"Zn 3d": {"electrons_per_atom": 10.0, "centre_eV": -6.93, "lower_mark_eV": -7.1, "upper_mark_eV": -6.8}, "In 5s": {"electrons_per_atom": 1.1, "centre_eV": -5.92, "lower_mark_eV": -11.1, "upper_mark_eV": -3.1}, "In 5p": {"electrons_per_atom": 1.7, "centre_eV": null, "lower_mark_eV": null, "upper_mark_eV": -1.2}, "As 4s": {"electrons_per_atom": 1.6, "centre_eV": -10.55, "lower_mark_eV": -12.0, "upper_mark_eV": -6.8}, "As 4p": {"electrons_per_atom": 4.0, "centre_eV": -2.42, "lower_mark_eV": -5.5, "upper_mark_eV": -0.8}, "Te 5s": {"electrons_per_atom": 1.8, "centre_eV": -11.26, "lower_mark_eV": -11.8, "upper_mark_eV": -7.8}, "Te 5p": {"electrons_per_atom": 4.8, "centre_eV": -2.59, "lower_mark_eV": -5.3, "upper_mark_eV": -0.9}}, "shares_within_0.3_eV_of_the_valence_band_top_percent": {"As 4p": 48, "Te 5p": 40, "In 5p": 6, "Zn 3d": 2, "the rest": 3}, "shares_within_0.3_eV_of_the_conduction_band_bottom_percent": {"In 5s": 42, "As 4s": 21, "As 4p": 17, "Te 5s": 4, "Te 5p": 4, "In 5p": 4, "the rest": 9}, "shares_of_the_highest_filled_state_percent": {"As 4p": 49, "Te 5p": 40, "In 5p": 6, "Zn 3d": 2, "the rest": 2}, "shares_of_the_lowest_empty_state_percent": {"In 5s": 47, "As 4s": 24, "As 4p": 12, "Te 5s": 5, "In 5p": 2, "the rest": 11}}, "ground_state": {"method": "r²SCAN+rVV10", "program": "our DFT code", "energy_above_hull_meV_per_atom": 10, "magnetic_order": "none"}, "notes_on_the_results": {"notes": ["Part of In 5p lies far down, among the s bands, which pull its lower mark down to −11.0 eV, and can pull its centre too, which comes out at −4.35 eV, so neither is given as a value.", "At the conduction-band bottom the band is so light that few k-points lie near it, so the shares within 0.3 eV of it may be off by 10 points."]}, "run_times": {"this_property": ["Our DFT code, r²SCAN+rVV10 single point with density of states (4 atoms, 8×8×8 k-mesh, 15×15×15 k-mesh for the density of states): 24 s on 16 vCPUs (AMD EPYC)."]}}